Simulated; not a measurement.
{"formula": "C10H10Cl10Cu3N2", "space_group": "P-1", "property": "relaxed structure and formation energy", "method": {"name": "r²SCAN+rVV10", "program": "dft", "known_error": "On molecular and organic crystals with hydrogen in our tests, none with a Hubbard U, it put 14 formation energies 0.1 eV per atom below their measured enthalpies, and made volumes 5% too small, on average. Its competing phases and elements may have used any of our builds. Put on one zero, their energies agreed within 0.13 meV per atom in nine of ten, but about one magnetic run in fifty ended in another state."}, "notes": ["The hull is built from a list of measured and predicted phases of these elements, in the same method. Most of those were relaxed by a learned potential and then loosely by DFT, which in a few left the potential's cell as it was.", "In our tests the cohesive energies of 22 transition metals missed by 0.4 eV per atom on average, and a compound carries its elements' errors in proportion.", "The formation energy leaves out zero-point energy, which matters with so much hydrogen, and in our tests those of compounds rich in N–H bonds lay 0.06 to 0.19 eV per atom below their measured enthalpies.", "The cohesive energy is relative to free atoms, and not to free molecules.", "An organic compound can lie far above the hull and still keep, since its bonds change only over high barriers.", "The groups are judged by their atoms' distances, and leave out bonds to metals.", "A label such as H1 counts that element's sites, in the structure's order.", "The formation energy is relative to N₂ molecules, H₂ molecules, fcc Cu, graphite and Cl₂ molecules.", "Our list of phases has no other structure of this formula, so none was compared.", "r²SCAN binds monovalent Cu in halides too weakly against divalent Cu and the metal, by 0.3 to 0.5 eV for each Cu atom in our tests against measurement. So it makes the real CuCl, CuBr and CuI unstable, and halides with less Cu too stable.", "Without a U, the gap in r²SCAN+rVV10 of a compound with moments on an open d shell can be several times too narrow.", "r²SCAN+rVV10 can choose the wrong magnetic order, or give one to a crystal that really has none."], "caution": "Some of these results are doubtful; see the notes after them.", "structure": {"cell": {"a": 3.818, "b": 11.047, "c": 12.443, "alpha": 102.51, "beta": 93.87, "gamma": 98.7}, "sites": [["N", "2i", 0.3943, 0.2886, 0.5615], ["H", "2i", 0.0494, 0.8327, 0.2547], ["H", "2i", 0.0965, 0.1129, 0.549], ["H", "2i", 0.3134, 0.5332, 0.4217], ["H", "2i", 0.4494, 0.2631, 0.4805], ["H", "2i", 0.4349, 0.4621, 0.2254], ["Cu", "1a", 0, 0, 0], ["Cu", "2i", 0.2435, 0.8687, 0.752], ["C", "2i", 0.1145, 0.2356, 0.7115], ["C", "2i", 0.1916, 0.2039, 0.6037], ["C", "2i", 0.2518, 0.3561, 0.774], ["C", "2i", 0.4601, 0.443, 0.7285], ["C", "2i", 0.4733, 0.5946, 0.3801], ["Cl", "2i", 0.1106, 0.1928, 0.1204], ["Cl", "2i", 0.1368, 0.6745, 0.6403], ["Cl", "2i", 0.1544, 0.3966, 0.9077], ["Cl", "2i", 0.3831, 0.055, 0.3583], ["Cl", "2i", 0.3785, 0.0616, 0.8816]], "relaxed_in": "r²SCAN+rVV10", "before_relaxation": {"source": "a measured one from the Crystallography Open Database", "space_group": "P-1", "cell": {"a": 3.878, "b": 11.217, "c": 12.564, "alpha": 103.51, "beta": 93.34, "gamma": 99.51}, "sites": [["N", "2i", 0.4065, 0.2882, 0.563], ["H", "2i", 0.0054, 0.8225, 0.2568], ["H", "2i", 0.1397, 0.1204, 0.5634], ["H", "2i", 0.3399, 0.535, 0.4112], ["H", "2i", 0.4552, 0.2658, 0.4945], ["H", "2i", 0.4608, 0.4727, 0.2291], ["Cu", "1a", 0, 0, 0], ["Cu", "2i", 0.2453, 0.8684, 0.7517], ["C", "2i", 0.1326, 0.2365, 0.7123], ["C", "2i", 0.2164, 0.2035, 0.6063], ["C", "2i", 0.2538, 0.358, 0.7735], ["C", "2i", 0.4541, 0.4444, 0.7287], ["C", "2i", 0.474, 0.5928, 0.3782], ["Cl", "2i", 0.1167, 0.1918, 0.1225], ["Cl", "2i", 0.1306, 0.6764, 0.637], ["Cl", "2i", 0.1559, 0.4, 0.9069], ["Cl", "2i", 0.3714, 0.0558, 0.3547], ["Cl", "2i", 0.3826, 0.0605, 0.8838]]}}, "values": {"formation_energy_eV_per_atom": -0.361, "energy_above_hull_meV_per_atom": 162, "cohesive_energy_eV_per_atom": 4.23, "band_gap_eV": 1.16, "gap_is_direct": false, "least_direct_gap_eV": 1.2, "density_g_per_cm3": 2.32, "volume_Å3_per_atom": 14.39, "magnetic_order": "ferrimagnetic", "kind_of_order_is_decided_in_this_method": false, "net_moment_μB_per_formula_unit": 1.0, "covalent_groups_of_non_metals_per_formula_unit": {"C5H5ClN": 2}, "dimensions_of_bonding": 0, "is_polar": false, "nearest_neighbours_Å": {"N–H": 1.03, "H–C": 1.08, "C–C": 1.37, "C–Cl": 1.71, "Cu–Cl": 2.24}, "neighbours": {"N": "1 H at 1.03 Å and 2 C at 1.34 Å (C–N–C 123°)", "H1, H2, H3 and H5": "1 C at 1.08 Å", "H4": "1 N at 1.03 Å, facing 1 Cl at 2.38 Å (N–H···Cl 140°)", "Cu1": "6 Cl (2 at 2.27, 2 at 2.29 and 2 at 2.95 Å)", "Cu2": "6 Cl (4 at 2.24 to 2.34 and 2 at 3.00 to 3.08 Å)", "C1 and C4": "1 H at 1.08 Å and 2 C at 1.37 to 1.39 Å (C–C–C 118°)", "C2 and C5": "1 H at 1.08 Å, 1 N at 1.34 Å and 1 C at 1.37 to 1.38 Å (N–C–C 120°)", "C3": "2 C at 1.39 Å (121° apart) and 1 Cl at 1.71 Å", "Cl1": "3 Cu (1 at 2.29, 1 at 2.30 and 1 at 3.08 Å, the nearest two 95° apart)", "Cl2": "1 Cu at 2.25 Å", "Cl3": "1 C at 1.71 Å", "Cl4": "2 Cu at 2.24 and 3.00 Å (92° apart)", "Cl5": "3 Cu (1 at 2.27, 1 at 2.34 and 1 at 2.95 Å, the nearest two 94° apart)"}, "shortest_distances_of_other_pairs_Å": {"Cu–Cu": 3.37}, "lowest_mixture_of_other_formulas": [{"formula": "C", "share_of_atoms": 0.286}, {"formula": "CuCl2", "space_group": "C2/m", "share_of_atoms": 0.257, "formation_energy_eV_per_atom": -0.804, "structure_is_from": "the Materials Project"}, {"formula": "NH4(HCl)3Cl", "space_group": "R3c", "share_of_atoms": 0.229, "formation_energy_eV_per_atom": -0.674, "structure_is_by_analogy": true}, {"formula": "NH4Cl", "space_group": "P-43m", "share_of_atoms": 0.229, "formation_energy_eV_per_atom": -0.706, "structure_is_from": "the Materials Project"}], "energy_above_that_mixture_meV_per_atom": 162}, "measured": ["Measured at 150 K: a = 3.878 Å, b = 11.217 Å, c = 12.564 Å, α = 103.51°, β = 93.34° and γ = 99.51° (CrystEngComm, 2006; COD 7203323). The relaxed volume is 3.4% smaller. In the measured cell, the relaxed fractional coordinates put every atom but H within 0.11 Å of its measured place, and every H within 0.23 Å. A measured place of H is often rough, above all where it was found with X-rays, which hardly see H and put it too near the atom that it is bonded to.", "Measured: volume 14.90 Å³/atom (150 K, diffraction)."], "notes_on_the_results": {"notes": ["DFT reaches this structure both by itself and after a learned potential has taken the relaxation's first steps. No distortion of lower symmetry was looked for, except any that an order of spins or orbitals brings, so the crystal may be unstable against one.", "Some of its opposed spins lie within one molecule or ion, so they may only be paired there, with no long-range order.", "Through its 6 Cl, Cu1 shares edges with 6 Cu. Through its 6 Cl, Cu2 shares edges with 4 Cu. That count leaves out N and C.", "The strongest bonds, judged by their lengths, form separate C₅H₅NCl and Cu₃Cl₈ groups, and the shortest contact between those is H–Cl at 2.38 Å. Between atoms other than H it is Cu–Cl at 2.95 Å.", "The magnetic order is undecided, since the lowest states are too close to rank with confidence.", "In its magnetic order, a distortion shifts atoms by up to 0.01 Å, which is averaged out in the structure that is given.", "The band gap runs from the top of the valence bands at the zone-boundary point k = (0, 0, 0.5) in the majority spin to the bottom of the conduction bands at the zone-boundary point k = (0.5, −0.5, 0) in the other. The least direct gap within one spin lies at the zone-boundary point k = (0, 0, 0.5). Here k is in the reciprocal axes of the conventional cell."]}, "run_times": {"relaxation_and_ground_state": ["The learned potential PET-MAD, first guess at the structure, which DFT may not use (35 atoms): 31 s on 4 vCPUs (AMD EPYC).", "r²SCAN+rVV10 single point, 26 runs: from 5 s (35 atoms, 16 k-points, spin-polarised, light settings) to 20 s (70 atoms, 8 k-points, spin-polarised, light settings) on 16 vCPUs (AMD EPYC), summing to 5.6 min.", "r²SCAN+rVV10 relaxation, 7 runs (spin-polarised): from 9 s (35 atoms, 20 k-points, 2 steps) to 2.5 min (70 atoms, 48 k-points, 4 steps) on 16 vCPUs (AMD EPYC), summing to 6.2 min.", "r²SCAN+rVV10 single point with band energies, 2 runs (35 atoms, 96 k-points, spin-polarised): 1.8 min (bands at 105 k-points) and 2.3 min (bands at 45 k-points) on 16 vCPUs (AMD EPYC).", "Together these used 4.3 vCPU-hours."]}}